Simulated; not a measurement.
{"formula": "SrRh2Ga2", "space_group": "Fddd", "property": "Bader charges", "method": {"name": "r²SCAN, with Bader's analysis of the density", "program": "our DFT code", "known_error": "In our tests on over 100 crystals, our DFT code's and VASP's mean charges of an element differed by 0.01 e in the median, and by about 0.3 e at most, in perchlorates, where our DFT code's match a calculation with all the electrons."}, "notes": ["A Bader charge is not an oxidation state: in a salt it's usually smaller, and in an alloy it also counts how the atoms share the space.", "Our own script averages the atoms' charges, and gives any maximum of the density on a bond between two like atoms of a non-metal or metalloid to those atoms.", "Electrons between the atoms, as in an electride, count as an atom's unless the density has a maximum there."], "caution": "The crystal's structure or ground state is in some doubt; see the notes after the results.", "values": {"mean_charges_e": {"Sr": 1.44, "Rh": -0.93, "Ga": 0.21}, "mean_basin_volumes_Å3": {"Sr": 19.3, "Rh": 23.4, "Ga": 17.8}}, "structure": {"origin_choice": 2, "cell": {"a": 5.787, "b": 10.506, "c": 13.391}, "sites": [["Sr", "8a", 0.125, 0.125, 0.125], ["Rh", "16g", 0.125, 0.125, 0.5082], ["Ga", "16f", 0.125, 0.4447, 0.125]], "relaxed_in": "r²SCAN", "starting_structure": "a calculated one from the Materials Project"}, "ground_state": {"method": "r²SCAN", "program": "our DFT code", "energy_above_hull_meV_per_atom": 0, "magnetic_order": "none"}, "notes_on_the_results": {"notes": ["The remaining notes are on the crystal's structure and ground state.", "The ground state's bands, in r²SCAN, touch or overlap only slightly, and that functional can close a real gap."]}, "run_times": {"this_property": ["Our DFT code, r²SCAN single point with Bader charges (10 atoms, 240 k-points): 14 s on 4 vCPUs (AMD EPYC)."]}}